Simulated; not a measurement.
{"formula": "Gd3CuSiS7", "space_group": "P6_3", "property": "phonon spectrum", "method": {"name": "harmonic phonons by finite displacements in r²SCAN", "program": "The DFT code for the forces and phonopy 4.13 for the interpolation, with our own scripts for the force constants and sums", "known_error": "In our tests of r²SCAN on magnetic insulators, mostly with a U, the highest optical frequency at Γ, without any longitudinal shift, was typically 1% from the measured one and at worst 35% (17 crystals), and the entropy, which lacks the spins' part, up to 22% too low (4)."}, "notes": ["The force constants are from frozen waves at 8 distinct wavevectors, on a superlattice that is at least 11 Å across.", "Its magnetic state has less symmetry than its space group, as has any distortion that comes with it, which can split modes, and where it makes two kinds of one named point, the softer is listed.", "The LO–TO splitting is from Born charges and ε∞ found by perturbation theory with PBEsol, on the crystal as relaxed in PBEsol, so the longitudinal modes and the highest frequency are less sure than the rest.", "The optical frequencies at Γ are without the shift of the longitudinal modes.", "The sums over the modes are given whether or not the crystal survives to each temperature, and leave out anharmonicity, thermal expansion and the spins' part.", "The forces are those of its calculated ferrimagnetic order at 0 K.", "An instability between the calculated wavevectors could be missed, as could a weak one to a uniform strain.", "The Debye temperature is that of a Debye spectrum with the same mean frequency, and can lie far from the usual one, which rests on the sound waves.", "The dispersion's lines are in the reciprocal axes of the conventional cell, and run from Γ up to the wave that doubles the primitive cell. A point with * is interpolated, which is least sure for the lowest branches, and can make a real mode imaginary. At ζ = 0 the longitudinal modes have their shift for that direction. The moments make some equivalent directions unlike. Each line is only one of those, and its indices don't say which.", "The remaining notes are on the crystal's structure and ground state.", "The gap in r²SCAN is typically 20 to 30% too narrow, by our tests.", "r²SCAN can choose the wrong magnetic order, or give one to a crystal that really has none."], "caution": "The crystal's structure or ground state is in some doubt; see the notes after the results.", "values": {"has_imaginary_modes": false, "highest_frequency_cm-1": 569, "optical_frequencies_at_gamma_cm-1": [50, 72, 76, 76, 78, 78, 86, 86, 87, 89, 99, 104, 104, 107, 107, 117, 117, 126, 130, 130, 136, 136, 139, 152, 152, 152, 170, 171, 172, 172, 181, 181, 194, 194, 209, 215, 219, 219, 226, 226, 229, 229, 239, 247, 255, 255, 263, 263, 263, 290, 290, 290, 301, 301, 301, 307, 319, 329, 329, 333, 333, 398, 400, 500, 500, 518, 518, 552, 558], "highest_longitudinal_frequency_at_gamma_cm-1": 567, "frequencies_at_zone_boundary_cm-1": {"M": [45, 45, 49, 52, 72, 72, 76, 78, 80, 86, 87, 90, 90, 96, 96, 99, 101, 103, 110, 120, 123, 129, 131, 136, 136, 143, 153, 158, 162, 167, 168, 172, 177, 184, 185, 190, 190, 209, 215, 222, 223, 223, 225, 229, 231, 240, 247, 254, 256, 262, 276, 281, 287, 287, 295, 301, 304, 304, 315, 320, 327, 330, 331, 333, 399, 399, 501, 511, 519, 521, 554, 556], "A": [65, 65, 65, 65, 72, 72, 74, 74, 78, 78, 87, 87, 96, 96, 113, 113, 114, 114, 121, 121, 121, 121, 124, 124, 138, 138, 144, 144, 176, 176, 176, 176, 189, 189, 192, 192, 206, 206, 211, 211, 233, 233, 236, 236, 239, 239, 253, 253, 257, 257, 268, 268, 287, 287, 294, 294, 303, 303, 313, 313, 329, 329, 329, 329, 404, 404, 510, 510, 510, 510, 569, 569], "L": [66, 66, 68, 68, 73, 73, 75, 75, 82, 82, 89, 89, 90, 90, 107, 107, 116, 116, 121, 121, 122, 122, 127, 127, 140, 140, 141, 141, 174, 174, 176, 176, 186, 186, 196, 196, 208, 208, 215, 215, 225, 225, 234, 234, 240, 240, 249, 249, 265, 265, 268, 268, 287, 287, 292, 292, 301, 301, 317, 317, 328, 328, 330, 330, 404, 404, 510, 510, 511, 511, 567, 567]}, "dispersion_cm-1": {"(ζ, 0, 0)": {"ζ = 0": [0, 0, 0, 50, 72, 76, 76, 78, 78, 86, 86, 87, 89, 99, 104, 105, 107, 107, 117, 117, 126, 130, 131, 137, 139, 152, 152, 152, 153, 170, 171, 172, 176, 181, 181, 194, 194, 209, 215, 219, 219, 226, 226, 229, 231, 239, 247, 255, 263, 263, 263, 288, 290, 290, 290, 301, 301, 303, 307, 319, 329, 329, 333, 333, 398, 400, 500, 514, 518, 518, 552, 558], "ζ = 1/4*": [26, 27, 45, 52, 67, 74, 74, 79, 79, 85, 85, 87, 93, 99, 99, 103, 103, 105, 119, 120, 123, 128, 131, 136, 138, 148, 152, 154, 160, 168, 169, 173, 176, 182, 184, 191, 192, 209, 215, 220, 221, 225, 226, 229, 230, 240, 247, 255, 258, 262, 271, 285, 288, 288, 292, 302, 302, 303, 310, 320, 328, 330, 332, 333, 398, 400, 501, 512, 518, 520, 553, 557], "ζ = 1/2": [45, 45, 49, 52, 72, 72, 76, 78, 80, 86, 87, 90, 90, 96, 96, 99, 101, 103, 110, 120, 123, 129, 131, 136, 136, 143, 153, 158, 162, 167, 168, 172, 177, 184, 185, 190, 190, 209, 215, 222, 223, 223, 225, 229, 231, 240, 247, 254, 256, 262, 276, 281, 287, 287, 295, 301, 304, 304, 315, 320, 327, 330, 331, 333, 399, 399, 501, 511, 519, 521, 554, 556]}, "(ζ, ζ, 0)": {"ζ = 0": [0, 0, 0, 50, 72, 76, 76, 78, 78, 86, 86, 87, 89, 99, 104, 105, 107, 107, 117, 117, 126, 130, 131, 137, 139, 152, 152, 152, 153, 170, 171, 172, 176, 181, 181, 194, 194, 209, 215, 219, 219, 226, 226, 229, 231, 239, 247, 255, 263, 263, 263, 288, 290, 290, 290, 301, 301, 303, 307, 319, 329, 329, 333, 333, 398, 400, 500, 514, 518, 518, 552, 558], "ζ = 1/3*": [46, 53, 58, 58, 60, 60, 74, 82, 82, 88, 90, 90, 91, 94, 94, 98, 102, 109, 109, 118, 123, 123, 135, 135, 135, 147, 147, 162, 162, 165, 169, 175, 175, 182, 187, 187, 192, 212, 212, 220, 224, 224, 228, 228, 230, 240, 247, 255, 258, 258, 280, 280, 280, 293, 293, 302, 302, 305, 315, 321, 328, 328, 332, 332, 399, 399, 501, 515, 515, 523, 555, 555], "ζ = 1/2": [45, 45, 49, 52, 72, 72, 76, 78, 80, 86, 87, 90, 90, 96, 96, 99, 101, 103, 110, 120, 123, 129, 131, 136, 136, 143, 153, 158, 162, 167, 168, 172, 177, 184, 185, 190, 190, 209, 215, 222, 223, 223, 225, 229, 231, 240, 247, 254, 256, 262, 276, 281, 287, 287, 295, 301, 304, 304, 315, 320, 327, 330, 331, 333, 399, 399, 501, 511, 519, 521, 554, 556]}, "(0, 0, ζ)": {"ζ = 0": [0, 0, 0, 52, 75, 76, 76, 78, 78, 86, 86, 87, 89, 99, 104, 104, 107, 107, 117, 117, 126, 130, 130, 137, 137, 142, 152, 152, 152, 171, 172, 172, 181, 181, 194, 194, 209, 210, 219, 219, 221, 226, 226, 229, 229, 241, 247, 255, 255, 263, 263, 263, 290, 290, 297, 301, 301, 301, 307, 322, 329, 329, 333, 333, 398, 400, 500, 500, 518, 518, 558, 567], "ζ = 1/4*": [38, 39, 60, 63, 73, 73, 73, 75, 83, 83, 83, 86, 90, 97, 109, 109, 109, 112, 117, 119, 126, 127, 128, 135, 141, 142, 145, 149, 166, 169, 177, 178, 179, 181, 187, 195, 208, 210, 210, 218, 224, 230, 231, 231, 238, 243, 246, 255, 260, 260, 261, 270, 288, 290, 295, 297, 299, 303, 309, 318, 329, 329, 331, 331, 401, 403, 504, 504, 516, 516, 562, 568], "ζ = 1/2": [65, 65, 65, 65, 72, 72, 74, 74, 78, 78, 87, 87, 96, 96, 113, 113, 114, 114, 121, 121, 121, 121, 124, 124, 138, 138, 144, 144, 176, 176, 176, 176, 189, 189, 192, 192, 206, 206, 211, 211, 233, 233, 236, 236, 239, 239, 253, 253, 257, 257, 268, 268, 287, 287, 294, 294, 303, 303, 313, 313, 329, 329, 329, 329, 404, 404, 510, 510, 510, 510, 569, 569]}}, "density_of_states": {"bin_width_cm-1": 40, "percent_of_modes": [1, 11, 15, 12, 12, 12, 9, 11, 6, 1, 2, 0, 5, 1, 2]}, "mean_frequency_cm-1": 218, "mean_frequency_by_element_cm-1": {"Gd": 101, "Cu": 148, "Si": 397, "S": 253}, "debye_temperature_of_the_mean_frequency_K": 419, "widest_gap_cm-1": 96, "branch_groups": [{"branches": 64, "range_cm-1": [0, 333], "kinetic_energy_percent": {"S": 59, "Gd": 28}}, {"branches": 2, "range_cm-1": [398, 404], "kinetic_energy_percent": {"S": 99}}, {"branches": 4, "range_cm-1": [500, 523], "kinetic_energy_percent": {"Si": 61, "S": 38}}, {"branches": 2, "range_cm-1": [552, 569], "kinetic_energy_percent": {"Si": 63, "S": 37}}], "zero_point_energy_meV_per_atom": 40.6, "vibrational_free_energy_meV_per_atom": {"50 K": 40, "100 K": 37, "200 K": 21, "298 K": -5, "600 K": -126, "1000 K": -344}, "vibrational_entropy_J_per_K_mol_atoms": {"50 K": 3.0, "100 K": 9.5, "200 K": 21.1, "298 K": 29.6, "600 K": 45.9, "1000 K": 58.5}, "isochoric_heat_capacity_J_per_K_mol_atoms": {"50 K": 6.0, "100 K": 13.2, "200 K": 19.9, "298 K": 22.3, "600 K": 24.2, "1000 K": 24.7}, "isochoric_specific_heat_at_298_K_J_per_g_K": 0.34, "mean_on_site_force_constant_N_per_m": {"Gd": 114, "Cu": 111, "Si": 310, "S": 140}, "rms_displacement_along_one_axis_at_298_K_Å": {"Gd": 0.085, "Cu": 0.104, "Si": 0.079, "S": 0.086}, "rms_displacement_along_one_axis_at_0_K_Å": {"Gd": 0.035, "Cu": 0.048, "Si": 0.047, "S": 0.05}, "rms_displacement_by_axis_at_298_K_Å": {"Gd": {"c": 0.089, "perpendicular to c": 0.082}, "Cu": {"c": 0.13, "perpendicular to c": 0.088}, "Si": {"c": 0.072, "perpendicular to c": 0.082}, "S": {"c": 0.089, "perpendicular to c": 0.085}}}, "structure": {"cell": {"a": 9.976, "c": 5.72}, "sites": [["Gd", "6c", 0.1271, 0.3571, 0], ["Cu", "2a", 0, 0, 0.4634], ["Si", "2b", "1/3", "2/3", 0.5888], ["S", "2b", "1/3", "2/3", 0.2217], ["S", "6c", 0.0911, 0.2544, 0.4771], ["S", "6c", 0.1088, 0.5851, 0.7349]], "relaxed_in": "r²SCAN", "starting_structure": "a calculated one from the Materials Project"}, "ground_state": {"method": "r²SCAN", "program": "dft", "energy_above_hull_meV_per_atom": 0, "magnetic_order": "ferrimagnetic", "kind_of_order_is_decided_in_this_method": false}, "notes_on_the_results": {"notes": ["The zone's boundary is listed only where a wave doubles the cell. The softest mode there has 70% of its kinetic energy on Gd and 20% on S, and moves the atoms mostly perpendicular to c. Gd moves furthest.", "The remaining notes are on the crystal's structure and ground state.", "The magnetic order is undecided, since the lowest states are too close to rank with confidence.", "The gap depends on the order: in r²SCAN and on the same k-points, another state, with opposed spins and no net moment, has a gap that is 0.05 eV wider."]}, "run_times": {"this_property": ["r²SCAN single point, 325 runs (spin-polarised): from 45 s (24 atoms, 64 k-points) to 3.2 min (48 atoms, 32 k-points) on 16 vCPUs (AMD EPYC), summing to 9.8 h.", "PBEsol single point (24 atoms, 36 k-points, spin-polarised): 63 s on 4 vCPUs (AMD EPYC).", "PBEsol single point (24 atoms, 96 k-points, spin-polarised): 27 s on 16 vCPUs (AMD EPYC).", "PBEsol relaxation (24 atoms, 36 k-points, spin-polarised, 6 steps): 33 s on 16 vCPUs (AMD EPYC).", "PBEsol single point with band energies, 2 runs (24 atoms, 96 k-points, spin-polarised): 51 s (bands at 26 k-points) and 91 s (bands at 74 k-points) on 16 vCPUs (AMD EPYC).", "PBEsol DFPT permittivity and Born charges with their ground state (24 atoms, 48 k-points, further k-points of its own for the field's response, spin-polarised): 3.5 min on 16 vCPUs (AMD EPYC).", "phonopy, phonon spectrum and thermal properties from given force constants (24 atoms): 6 s on 4 vCPUs (AMD EPYC).", "phonopy, phonon density of states from given force constants (24 atoms): 3 s on 4 vCPUs (AMD EPYC).", "phonopy, phonon dispersion from given force constants (24 atoms): 2 s on 4 vCPUs (AMD EPYC).", "Together these used 158 vCPU-hours."]}}